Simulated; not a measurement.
{"material": "amorphous SiO₂/largely crystalline HfO₂ with an oxide layer of 75% Ba and 25% Pb", "family": "dipole layers between amorphous silica and largely crystalline hafnia", "design": {"dopant": "Pb", "codopant": "Ba", "share": 75}, "added_cations_1e14_per_cm2": {"Ba": 5.44, "Pb": 1.81}, "method": "Learned potentials made this structure. NEP89 quenched the two films, and PET-MAD relaxed them, and then, with every mass set to 25 u, melted the middle of the stack at 5000 K, held it at 3200 K for 4.5 ps, cooled it to 1400 K in 9 ps and then to 100 K, and relaxed it. r²SCAN at 500 eV (PAW, Γ point, dipole correction) then relaxed it for up to 12 steps, towards 0.12 eV/Å. Atoms tagged 0 stayed where the potentials put them, and those tagged 2 moved as one body. The undoped stacks' and crystalline oxides' values were calculated beforehand in the DFT code, with the same PAW files. A threshold shift is the vacuum step of a blank, which is the same stack with a layer of HfO₂, less this stack's.", "check_against_measurements": "This method missed its check: for six elements, differences between mean shifts were 0.32 V off, where 0.25 was allowed and predicting no change gives 0.44. That supports a large change's direction, and not its size. The other quantities are unchecked. No measured shift was compared for Ba. No measured shift was compared for Pb.", "limits": "There is no silicon channel, gate metal or fixed charge, and the layer was put at the interface by hand. The potentials have no explicit long-range electrostatics. PET-MAD's energies favour large dipoles more than r²SCAN's do, so it probably exaggerates differences between layers. The slab's free faces can set its gap. The melt's height is fixed by an assumed volume for each oxide, which the added thickness mostly repeats.", "note": "This is one small glass. Its step scatters from glass to glass by 0.6 to 1.2 V, depending on the layer, so only the mean of many is a prediction. A state's shares are as the DFT code divides it among the atoms, and another division would give other shares.", "zero_of_the_shifts": "The blank only adds HfO₂ to HfO₂, which should shift nothing, yet its vacuum step lies 0.26 ± 0.05 V from that of the stack with no layer, for an unknown cause. So the zero of these shifts is unsure by about that much, and those from the blank were mostly more negative than the measured ones.", "threshold_shift_of_all_cells_V": {"mean": -1.368, "standard_error": 0.085, "cells": 128, "mean_from_the_stack_with_no_layer": -1.103}, "r2SCAN": {"vacuum_step_hafnia_less_silica_eV": -0.364, "slab_gap_eV": 3.846, "highest_filled_state_shares": {"O": 0.77, "Si": 0.0, "Hf": 0.04, "Ba": 0.01, "Pb": 0.17}, "lowest_empty_state_shares": {"O": 0.66, "Si": 0.3, "Hf": 0.01, "Ba": 0.02, "Pb": 0.01}, "threshold_shift_V": -0.612, "largest_force_left_eV_per_angstrom": 0.142, "dopants": {"Ba": {"effective_coordination_number": 5.76, "oxygen_bond_angstrom": 2.708, "share_of_its_oxygens_on_Si": 0.34, "share_of_its_oxygens_on_Hf": 0.75}, "Pb": {"effective_coordination_number": 3.68, "oxygen_bond_angstrom": 2.407, "share_of_its_oxygens_on_Si": 0.0, "share_of_its_oxygens_on_Hf": 1.0}}, "Si_O_Si_bridges": 45, "oxygens_on_one_Si": 6, "O_O_bonds": 0}, "structure_from_the_learned_potentials": {"cell_angstrom": [10.5, 10.5, 30.0], "elements": "O O O O O O Si O Si Si Si O O O O O Si Si Si O O O O O O Si Si Si O O O Si O O O O Si O O O O Si O O O O Si Si O O Si Si O O Si O O O O O Si Si Si Si O O O Si O O O Si O O Hf O O Hf O Hf O O O Hf O Hf O O O O Hf O Hf Hf Hf Hf O O O O O O Hf O O O Hf O Hf O O O O Hf O O Hf Hf O O O Hf O O Hf O Hf O O O Hf Hf O O O Hf Hf O O O O Hf O O Ba O Ba Ba Ba Pb O O O Ba O O O O Ba Pb", "tags": "1011100110110100010100100110001000010111100100001000111100111110010101012111221222212211122121112112112221111211222212122112211221112212211122211111111111111111", "positions_angstrom": [[7.607, 2.415, 10.17], [5.072, 6.774, 6.671], [5.834, 4.551, 9.834], [7.7, 4.588, 11.642], [2.414, 8.396, 11.284], [7.881, 7.636, 6.334], [1.552, 8.604, 6.676], [6.061, 8.859, 11.166], [4.285, 5.049, 9.851], [4.148, 9.952, 6.509], [9.134, 7.663, 12.157], [3.945, 6.346, 10.781], [2.979, 3.093, 6.578], [3.246, 2.081, 12.632], [3.766, 5.393, 8.401], [9.77, 1.144, 8.766], [4.413, 2.364, 6.81], [5.871, 9.389, 12.749], [8.202, 1.289, 9.169], [3.456, 3.852, 10.625], [1.189, 4.68, 8.16], [5.832, 3.13, 6.502], [1.774, 0.079, 12.36], [2.469, 7.542, 7.541], [9.342, 5.638, 5.613], [2.411, 6.784, 11.189], [3.303, 0.55, 12.045], [9.357, 4.074, 6.059], [6.7, 7.83, 8.525], [0.802, 9.751, 7.54], [1.288, 6.424, 10.074], [0.252, 5.694, 9.021], [4.373, 0.968, 5.961], [9.897, 6.681, 8.021], [2.63, 5.498, 6.078], [8.394, 7.92, 10.7], [3.447, 0.871, 8.963], [8.255, 7.91, 13.474], [0.568, 9.88, 10.119], [5.616, 3.044, 11.93], [10.013, 3.416, 12.198], [7.42, 2.819, 6.782], [1.883, 1.278, 8.78], [3.899, 4.485, 13.251], [0.444, 3.66, 5.972], [4.423, 2.023, 8.398], [1.805, 4.212, 6.703], [0.62, 0.262, 8.779], [7.03, 10.383, 13.293], [3.784, 10.035, 8.101], [9.432, 7.019, 6.48], [6.34, 7.835, 6.948], [4.467, 10.289, 12.801], [9.718, 4.868, 9.939], [7.179, 8.732, 9.942], [2.098, 6.219, 12.663], [8.34, 2.939, 5.373], [7.462, 1.465, 7.715], [3.248, 6.124, 15.155], [3.721, 0.602, 10.509], [4.009, 3.391, 12.069], [9.387, 4.675, 11.526], [2.531, 5.294, 13.94], [3.541, 6.37, 7.126], [8.438, 3.956, 7.458], [7.686, 10.265, 9.615], [2.795, 9.296, 5.804], [6.725, 3.603, 10.825], [5.598, 9.187, 6.384], [10.431, 8.65, 12.306], [0.24, 7.899, 5.937], [1.122, 9.337, 11.508], [7.807, 3.045, 22.608], [9.641, 6.131, 12.222], [3.04, 6.408, 20.33], [6.637, 1.917, 20.532], [7.806, 10.046, 22.609], [3.968, 1.291, 23.106], [3.249, 10.115, 18.712], [1.303, 6.54, 24.201], [7.85, 1.293, 24.566], [10.335, 6.542, 22.807], [10.334, 3.042, 22.809], [8.296, 3.077, 20.411], [2.598, 4.791, 24.577], [1.303, 3.04, 24.201], [1.47, 7.777, 20.242], [6.668, 4.263, 19.56], [9.146, 1.278, 20.956], [7.85, 4.793, 24.564], [6.558, 3.04, 24.195], [3.893, 8.279, 20.943], [9.22, 4.792, 23.093], [1.764, 3.02, 20.57], [3.932, 5.099, 16.757], [10.113, 1.042, 19.121], [0.157, 1.291, 24.621], [1.092, 1.3, 17.465], [0.161, 9.556, 18.695], [5.411, 1.29, 24.627], [5.727, 5.594, 16.31], [5.257, 1.714, 18.284], [1.304, 10.04, 24.201], [0.156, 4.792, 24.623], [2.557, 6.544, 22.62], [6.732, 10.392, 16.154], [5.004, 2.905, 20.083], [9.038, 4.943, 21.0], [7.103, 1.41, 17.497], [10.333, 10.04, 22.81], [1.308, 0.954, 20.406], [3.969, 1.429, 21.034], [5.081, 10.041, 22.814], [6.557, 6.54, 24.194], [2.598, 1.294, 24.578], [5.41, 8.29, 24.626], [8.108, 9.47, 14.924], [9.22, 1.291, 23.094], [9.619, 6.573, 18.589], [2.555, 3.045, 22.618], [7.808, 6.545, 22.608], [10.307, 6.498, 20.405], [3.572, 6.23, 18.402], [2.598, 8.293, 24.575], [3.97, 8.29, 23.104], [9.125, 8.055, 20.85], [8.758, 8.46, 18.409], [5.41, 4.791, 24.626], [7.85, 8.292, 24.563], [3.69, 3.184, 16.441], [2.273, 9.679, 20.332], [3.159, 1.487, 17.567], [0.156, 8.29, 24.623], [5.081, 3.041, 22.814], [0.02, 3.057, 19.727], [6.557, 10.04, 24.196], [9.221, 8.291, 23.093], [9.721, 10.499, 15.143], [8.564, 2.492, 18.444], [7.216, 2.719, 16.074], [5.082, 6.54, 22.812], [3.968, 4.79, 23.105], [2.555, 10.047, 22.619], [4.151, 4.746, 20.975], [5.314, 1.717, 14.684], [1.459, 5.14, 20.528], [0.408, 2.16, 14.066], [6.239, 5.993, 13.753], [8.043, 4.892, 17.233], [0.961, 9.712, 16.511], [3.561, 0.341, 16.037], [8.577, 8.209, 16.446], [5.59, 8.286, 13.891], [6.259, 9.99, 20.468], [8.279, 10.488, 18.533], [1.453, 4.317, 14.487], [6.86, 7.978, 18.775], [3.073, 3.058, 19.096], [4.836, 8.626, 16.817], [6.61, 6.363, 20.505]]}, "structure_after_r2SCAN": {"cell_angstrom": [10.5, 10.5, 30.0], "elements": "O O O O O O Si O Si Si Si O O O O O Si Si Si O O O O O O Si Si Si O O O Si O O O O Si O O O O Si O O O O Si Si O O Si Si O O Si O O O O O Si Si Si Si O O O Si O O O Si O O Hf O O Hf O Hf O O O Hf O Hf O O O O Hf O Hf Hf Hf Hf O O O O O O Hf O O O Hf O Hf O O O O Hf O O Hf Hf O O O Hf O O Hf O Hf O O O Hf Hf O O O Hf Hf O O O O Hf O O Ba O Ba Ba Ba Pb O O O Ba O O O O Ba Pb", "tags": "1011100110110100010100100110001000010111100100001000111100111110010101012111221222212211122121112112112221111211222212122112211221112212211122211111111111111111", "positions_angstrom": [[7.579, 2.39, 10.166], [5.072, 6.774, 6.671], [5.861, 4.559, 9.793], [7.757, 4.532, 11.614], [2.491, 8.415, 11.024], [7.881, 7.636, 6.334], [1.552, 8.604, 6.676], [6.16, 8.756, 11.116], [4.291, 5.001, 9.831], [4.148, 9.952, 6.509], [9.249, 7.584, 12.04], [3.971, 6.28, 10.785], [2.979, 3.093, 6.578], [3.276, 2.045, 12.621], [3.766, 5.393, 8.401], [9.77, 1.144, 8.766], [4.413, 2.364, 6.81], [6.076, 9.409, 12.657], [8.202, 1.289, 9.169], [3.466, 3.77, 10.53], [1.189, 4.68, 8.16], [5.832, 3.13, 6.502], [1.975, -0.084, 12.437], [2.469, 7.542, 7.541], [9.342, 5.638, 5.613], [2.452, 6.811, 11.15], [3.438, 0.523, 12.069], [9.357, 4.074, 6.059], [6.7, 7.83, 8.525], [0.802, 9.751, 7.54], [1.3, 6.364, 10.088], [0.252, 5.694, 9.021], [4.373, 0.968, 5.961], [9.897, 6.681, 8.021], [2.63, 5.498, 6.078], [8.522, 7.888, 10.583], [3.447, 0.871, 8.963], [8.336, 7.814, 13.33], [0.579, 9.967, 10.167], [5.593, 3.119, 11.899], [10.113, 3.367, 12.12], [7.42, 2.819, 6.782], [1.883, 1.278, 8.78], [3.712, 4.513, 13.095], [0.444, 3.66, 5.972], [4.423, 2.023, 8.398], [1.805, 4.212, 6.703], [0.62, 0.262, 8.779], [7.35, 10.314, 13.062], [3.784, 10.035, 8.101], [9.432, 7.019, 6.48], [6.34, 7.835, 6.948], [4.773, 10.429, 12.664], [9.701, 4.821, 9.862], [7.263, 8.701, 9.901], [2.178, 6.471, 12.699], [8.34, 2.939, 5.373], [7.462, 1.465, 7.715], [3.605, 6.106, 15.03], [3.725, 0.597, 10.495], [3.946, 3.365, 12.023], [9.445, 4.605, 11.461], [2.565, 5.456, 13.939], [3.541, 6.37, 7.126], [8.438, 3.956, 7.458], [7.713, 10.25, 9.581], [2.795, 9.296, 5.804], [6.73, 3.608, 10.797], [5.598, 9.187, 6.384], [10.559, 8.548, 12.226], [0.24, 7.899, 5.937], [1.232, 9.329, 11.476], [8.588, 3.108, 21.978], [9.748, 6.057, 12.12], [3.85, 6.503, 19.78], [7.518, 1.905, 19.287], [8.587, 10.109, 21.978], [4.749, 1.354, 22.475], [4.04, 10.206, 18.161], [2.084, 6.604, 23.57], [8.631, 1.356, 23.935], [11.116, 6.606, 22.176], [11.115, 3.105, 22.178], [9.185, 3.17, 19.721], [3.378, 4.854, 23.946], [2.084, 3.104, 23.57], [2.245, 7.77, 19.658], [7.503, 4.354, 18.96], [9.916, 1.372, 20.339], [8.631, 4.856, 23.933], [7.338, 3.103, 23.564], [4.661, 8.365, 20.318], [10.001, 4.855, 22.462], [2.681, 3.171, 19.934], [4.424, 4.884, 16.433], [10.987, 1.15, 18.526], [0.938, 1.354, 23.991], [1.711, 1.319, 16.784], [1.12, 9.645, 18.326], [6.192, 1.353, 23.996], [6.193, 5.183, 15.766], [5.901, 2.006, 17.367], [2.084, 10.103, 23.571], [0.937, 4.855, 23.992], [3.338, 6.607, 21.989], [7.379, 10.408, 15.892], [5.819, 3.019, 19.251], [9.832, 5.002, 20.387], [7.924, 1.525, 17.092], [11.114, 10.104, 22.179], [2.21, 1.12, 19.77], [4.872, 1.65, 20.335], [5.862, 10.104, 22.183], [7.338, 6.603, 23.564], [3.378, 1.357, 23.947], [6.191, 8.353, 23.996], [8.645, 9.476, 14.632], [10.001, 1.354, 22.463], [10.421, 6.606, 18.006], [3.336, 3.108, 21.987], [8.589, 6.608, 21.977], [11.123, 6.506, 19.806], [4.384, 6.339, 17.892], [3.379, 8.356, 23.944], [4.75, 8.354, 22.473], [9.93, 8.119, 20.205], [9.6, 8.53, 17.995], [6.191, 4.854, 23.995], [8.63, 8.355, 23.932], [3.968, 3.111, 15.662], [2.929, 9.726, 19.665], [3.773, 1.505, 16.916], [0.937, 8.353, 23.992], [5.862, 3.104, 22.183], [0.88, 3.154, 19.182], [7.338, 10.103, 23.565], [10.002, 8.354, 22.462], [10.284, 10.487, 14.621], [9.541, 2.628, 17.774], [8.238, 2.651, 15.506], [5.862, 6.603, 22.181], [4.749, 4.854, 22.474], [3.336, 10.11, 21.988], [4.898, 4.752, 20.338], [6.028, 1.837, 14.38], [2.257, 5.198, 19.959], [0.365, 2.464, 14.32], [6.088, 6.043, 13.333], [8.859, 5.107, 16.441], [1.573, 9.686, 15.828], [4.138, 0.279, 15.491], [9.43, 8.243, 16.009], [5.694, 8.349, 13.792], [7.013, 10.045, 19.875], [9.231, 10.57, 17.907], [1.322, 4.774, 14.597], [7.696, 8.067, 18.246], [3.889, 3.356, 18.293], [5.328, 8.611, 16.441], [7.374, 6.426, 19.893]]}, "run_times": ["melt and quench of 2 cells with the learned potential PET-MAD, 64 runs (160 atoms): 2,989 to 5,808 s each on 4 vCPUs (AMD EPYC, Intel Xeon).", "r²SCAN relaxation, 128 runs (160 atoms): 133 to 1,210 s each on 16 vCPUs (AMD EPYC, Intel Xeon).", "HSE06 single point, 4 runs (160 atoms): 426 to 1,100 s each on 16 vCPUs (AMD EPYC, Intel Xeon)."]}